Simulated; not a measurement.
{"material": "Nb(110) on LaScO₃(001) (orthorhombic perovskite structure)", "family": "metal films on oxides and halides", "design": {"metal": "Nb(110)", "substrate": "LaScO3(001)"}, "interface": "Nb(110) on LaScO₃(001) (orthorhombic perovskite structure)", "metal_structure": "bcc", "model": "A clean film on a clean face, at 0 K. It is strained to a common cell with at least six of its atoms to a layer, and never to a smaller one or a multiple of that, even where the two lattices match, so it usually meets the face at many different sites. The work of adhesion is the work to part them, or twice the metal's surface energy if that is less. The contact angle follows from it by the Young–Dupré equation.", "method": "r²SCAN+rVV10 with PAW at 450 eV, in the DFT code. The learned potential PET-MAD searched for the face's reconstruction and the film's placing, and DFT relaxed the lowest that it found, with the ceramic's lower half held and the film's outer layers rigid. There is no dipole correction. Each material's crystal and surface energy, and an insulator's band edges, were calculated once beforehand, and aren't among this design's timed runs.", "check_against_measurements": {"summary": "The work of adhesion was compared with published wetting, mostly read at second hand (Harding 1970, Ogino 1973, Li 1992, Gladkikh 2015, and others). Nearly all is of liquid drops, whose works were divided by 0.78, the median ratio of the liquids' measured tensions to the calculated surface energies. On 46 pairs, changes were 0.73 J/m² off, against 0.84 for predicting none, but changes of substrate alone were no better than predicting none, and Fe, Co and Ni on silica came out about 1 J/m² too low. So the least change is supported only for a change of metal. A single contact angle, fitted to all pairs, does better, at 0.60. Pairs that reacted in the laboratory were left out, though some are allowed here, such as Ti on MgO. The angle was not scored, and the height and the barrier are unchecked. Three pairs that were found later, on Y₂O₃ and BaTiO₃, were missed by 0.4 to 0.6 J/m², and leave those figures nearly as they are. Only 16 of the listed crystals were compared, so the rest are unchecked, as are films of Sb, Bi and compounds.", "properties": {"work of adhesion": {"bar": "missed, with an error in a change of 0.73 J/m² where at most 0.45 was allowed, and 73% of signs right where 80% were needed", "least_change_taken_as_resolved": "0.8 J/m²"}}, "failed": {"a work of adhesion's change between two substrates": "an error in a change of 0.68 J/m², against a bar of 0.45 and 0.60 for predicting no change"}}, "work_of_adhesion_J_per_m2": 2.08, "work_to_part_J_per_m2": 2.08, "work_to_part_before_sides_relax_J_per_m2": 2.89, "work_to_part_by_PET_MAD_J_per_m2": 1.73, "given_back_as_sides_relax_J_per_m2": {"film": 0.3, "ceramic": 0.51}, "contact_angle_degrees": 99, "metal_surface_energy_J_per_m2": 2.48, "ceramic_surface_energy_mean_of_both_faces_J_per_m2": 1.52, "first_layer_above_highest_ceramic_atom_angstrom": 1.85, "first_layer_to_nearest_ceramic_atom": {"Nb–O": {"least_angstrom": 2.0, "mean_angstrom": 2.66, "film_atoms": 6, "film_atoms_near_the_least": 3, "near_means_within_angstrom": 0.35}, "Nb–La": {"least_angstrom": 3.21, "mean_angstrom": 3.62, "film_atoms": 6, "film_atoms_near_the_least": 3, "near_means_within_angstrom": 0.35}, "Nb–Sc": {"least_angstrom": 3.17, "mean_angstrom": 3.63, "film_atoms": 6, "film_atoms_near_the_least": 4, "near_means_within_angstrom": 0.35}}, "in_the_top_angstrom_of_a_cell_of_the_bare_face": "3 O, 2 La and 2 Sc", "area_angstrom2": 46.6, "film_principal_strains": [0.0119, -0.0001], "angle_as_laid_between_film_shortest_in_plane_bond_and_face_shortest_repeat_degrees": 0.0, "k_mesh": [5, 3, 1], "electron_barrier_with_HSE06_edges_eV": 1.81, "ceramic_HSE06_gap_on_its_mesh_eV": 5.86, "barrier_range_over_the_middle_atoms_eV": 0.47, "barrier_definition": "The bulk's HSE06 conduction edge, lined up on the electrostatic potential at the slab's middle atoms, less the slab's r²SCAN+rVV10 Fermi level. The range is the span of those atoms' line-ups. That span is between single sites of a thin, relaxed slab, and isn't the mean's error. In 173 test designs the innermost atoms alone moved the mean by at most about 0.25 eV.", "bulk_HSE06_and_r2SCAN_edges_seconds_on_16_CPUs": 309, "crystals": ["LaScO₃ is indexed in Pnma, with a = 5.776 Å, b = 8.071 Å, c = 5.665 Å, as DFT relaxed it. It started from the Crystallography Open Database's entry 1532823, which PET-MAD relaxed first."], "structure_relaxed_by_PET_MAD": {"cell_angstrom": [[5.776, 0.0, 0.0], [0.0, 8.071, 0.0], [0.0, 0.0, 30.425]], "elements": ["O", "O", "O", "La", "Sc", "Sc", "La", "O", "O", "O", "O", "O", "O", "La", "Sc", "Sc", "La", "O", "O", "O", "O", "O", "O", "La", "Sc", "Sc", "La", "O", "O", "O", "O", "O", "O", "La", "Sc", "Sc", "La", "O", "O", "O", "Nb", "Nb", "Nb", "Nb", "Nb", "Nb", "Nb", "Nb", "Nb", "Nb", "Nb", "Nb", "Nb", "Nb", "Nb", "Nb", "Nb", "Nb", "Nb", "Nb", "Nb", "Nb", "Nb", "Nb"], "positions_angstrom": [[3.713, 4.114, 5.5], [3.713, 8.003, 5.502], [0.271, 2.022, 5.806], [2.697, 6.058, 6.321], [5.529, 0.083, 6.372], [5.529, 3.96, 6.371], [2.684, 2.023, 6.149], [0.149, 6.058, 6.53], [1.631, 3.757, 7.514], [1.63, 0.295, 7.516], [4.666, 3.684, 8.126], [4.666, 0.357, 8.128], [3.124, 6.056, 8.607], [0.253, 2.021, 9.157], [2.876, 8.07, 9.166], [2.877, 4.042, 9.165], [5.584, 6.056, 9.18], [2.703, 2.02, 9.693], [1.18, 4.453, 10.339], [1.18, 7.654, 10.339], [4.049, 4.434, 10.901], [4.05, 7.685, 10.899], [5.567, 2.021, 11.504], [2.644, 6.068, 11.907], [5.769, 8.084, 12.023], [5.766, 4.027, 12.012], [3.119, 2.016, 12.039], [0.211, 6.055, 12.506], [1.677, 3.58, 13.236], [1.726, 0.451, 13.183], [4.585, 3.64, 13.77], [4.586, 0.4, 13.765], [3.096, 6.051, 14.28], [5.991, 2.004, 14.902], [2.851, -0.035, 14.863], [2.86, 4.05, 14.843], [5.55, 6.024, 14.799], [2.73, 2.021, 15.523], [1.057, 4.405, 15.956], [0.99, 7.771, 15.731], [3.899, 7.383, 18.066], [6.812, 7.561, 17.71], [5.83, 10.121, 18.206], [4.766, 12.784, 17.874], [2.979, 10.122, 17.555], [7.671, 12.879, 17.772], [2.943, 6.155, 20.241], [5.844, 6.105, 20.205], [4.896, 8.812, 20.257], [3.92, 11.551, 20.189], [7.795, 8.849, 20.231], [6.828, 11.536, 20.223], [3.938, 7.507, 22.595], [6.826, 7.507, 22.595], [5.863, 10.198, 22.595], [4.9, 12.888, 22.595], [2.975, 10.198, 22.595], [7.788, 12.888, 22.595], [2.975, 6.162, 24.925], [5.863, 6.162, 24.925], [4.9, 8.852, 24.925], [3.938, 11.543, 24.925], [7.788, 8.852, 24.925], [6.826, 11.543, 24.925]]}, "structure_relaxed_by_DFT": {"cell_angstrom": [[5.776, 0.0, 0.0], [0.0, 8.071, 0.0], [0.0, 0.0, 30.425]], "elements": ["O", "O", "O", "La", "Sc", "Sc", "La", "O", "O", "O", "O", "O", "O", "La", "Sc", "Sc", "La", "O", "O", "O", "O", "O", "O", "La", "Sc", "Sc", "La", "O", "O", "O", "O", "O", "O", "La", "Sc", "Sc", "La", "O", "O", "O", "Nb", "Nb", "Nb", "Nb", "Nb", "Nb", "Nb", "Nb", "Nb", "Nb", "Nb", "Nb", "Nb", "Nb", "Nb", "Nb", "Nb", "Nb", "Nb", "Nb", "Nb", "Nb", "Nb", "Nb"], "positions_angstrom": [[3.713, 4.114, 5.5], [3.713, 8.003, 5.502], [0.271, 2.022, 5.806], [2.697, 6.058, 6.321], [5.529, 0.083, 6.372], [5.529, 3.96, 6.371], [2.684, 2.023, 6.149], [0.149, 6.058, 6.53], [1.631, 3.757, 7.514], [1.63, 0.295, 7.516], [4.666, 3.684, 8.126], [4.666, 0.357, 8.128], [3.124, 6.056, 8.607], [0.253, 2.021, 9.157], [2.876, 8.07, 9.166], [2.877, 4.042, 9.165], [5.584, 6.056, 9.18], [2.703, 2.02, 9.693], [1.18, 4.453, 10.339], [1.18, 7.654, 10.339], [4.05, 4.433, 10.878], [4.056, 7.688, 10.875], [5.591, 2.023, 11.491], [2.643, 6.074, 11.92], [5.773, 8.089, 12.03], [5.762, 4.025, 12.018], [3.125, 2.018, 12.063], [0.17, 6.057, 12.479], [1.692, 3.625, 13.209], [1.758, 0.407, 13.132], [4.581, 3.645, 13.758], [4.595, 0.404, 13.75], [3.068, 6.048, 14.267], [5.966, 2.003, 14.957], [2.841, -0.033, 14.854], [2.832, 4.055, 14.837], [5.544, 6.01, 14.78], [2.703, 2.025, 15.48], [1.037, 4.384, 15.982], [0.986, 7.781, 15.695], [3.91, 7.412, 17.989], [6.802, 7.544, 17.684], [5.822, 10.136, 18.162], [4.808, 12.839, 17.858], [2.984, 10.106, 17.534], [7.735, 12.899, 17.786], [2.926, 6.146, 20.168], [5.819, 6.112, 20.138], [4.894, 8.816, 20.179], [3.912, 11.554, 20.106], [7.797, 8.838, 20.137], [6.841, 11.533, 20.156], [3.924, 7.489, 22.448], [6.812, 7.489, 22.448], [5.849, 10.179, 22.448], [4.886, 12.87, 22.448], [2.961, 10.179, 22.448], [7.774, 12.87, 22.448], [2.961, 6.144, 24.779], [5.849, 6.144, 24.779], [4.886, 8.834, 24.779], [3.924, 11.524, 24.779], [7.774, 8.834, 24.779], [6.812, 11.524, 24.779]]}, "notes_on_the_results": {"warnings": ["The ceramic's top, from which the height is taken, is at its highest O, and 0.29 Å above the bare face's. Of the atoms in its outer 1 Å, 1 of 3 O has risen by 0.29 Å. The rest have kept their heights within 0.1 Å."]}, "run_times": ["search of a film's placings with PET-MAD (64 atoms): 44 s on 16 vCPUs (AMD EPYC).", "r²SCAN+rVV10 relaxation of a slab, 5 runs (24 to 64 atoms): 60 to 720 s each on 16 vCPUs (AMD EPYC, Intel Xeon).", "r²SCAN+rVV10 levels of a slab (64 atoms): 138 s on 16 vCPUs (Intel Xeon)."]}